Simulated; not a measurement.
{"material": "amorphous Zr₅₁Ti₄₉ oxide", "nominal_atomic_percent": {"O": 66.67, "Ti": 16.33, "Zr": 17.0}, "how_its_cells_were_made": "The learned potential PET-MAD-S 1.6 cooled 6 melts of about 100 atoms (starting temperature 3400 to 4100 K) at 76 to 90 K/ps, with its pressure corrected to DFT's, to 45% of their starting temperature, and then to 300 K in a few ps. VASP, in r²SCAN+rVV10 without spin, then relaxed each glass's atoms and volume at 0 K. Springs kept the hot anions from pairing. So fast a quench leaves more disorder than a real glass has, and the composition may really crystallise or unmix.", "cells": 6, "density": {"method": "The volume that VASP's r²SCAN+rVV10 gave after the learned potential's quench.", "known_error": "It was 4% from the measured density (root mean square) in 45 oxide glasses and dense films.", "g_per_cm3": 4.8}, "thermal_conductivity": {"method": "Calculated by the harmonic theory of Allen and Feldman, in r²SCAN+rVV10 without spin, by our plane-wave PAW DFT code. That relaxed each cell's atoms again at its volume, to 0.003 eV/Å, and found its force constants by perturbation theory, at 500 eV and Γ. They were interpolated to 4×4×4 wavevectors, with the long-ranged forces of the Born charges. A mode's diffusivity sums its couplings to the others by the heat flux, and we gave that sum's delta function a Gaussian's standard deviation of 1.2 meV, which is four spacings of the lower half of the modes. The modes have Bose–Einstein statistics, and the structure is frozen at every temperature. Anharmonicity, the long free paths of sound waves, any electrons' heat and a film's interfaces are left out.", "known_error": "It usually reads low, and it failed its check on films. For about 55 bulk oxide glasses at room temperature, it gave a median 0.8 of the measured value, and 0.65 to 1.1 for eight in ten. About a quarter of those were measured as diffusivities, which we multiplied by our own heat capacities. For 19 oxide and nitride films the median was 0.8 too, but that range was 0.5 to 1.6, and it predicted the changes between one laboratory's films no better than assuming none. In–Zn and In–Ga–Zn oxides read 0.45 to 0.75, and no oxide of Hf or Zr could be checked. Other temperatures are nearly unchecked, and the cold values can be much lower still, as Si₃N₄'s was at 100 K.", "numerical_tests": "In tests on three to fourteen oxide cells each, other k-points, a higher cutoff or HSE06 moved the value at 300 K by under 2%. Twice the atoms moved Al₂O₃'s by 2%, and SiO₂'s by −1 ± 8%. VASP's force constants, with our own sum, agreed within 3% in two cells.", "cautions": ["Some of these results are doubtful; see the notes after them."], "at_300_k_w_per_m_k": 1.11, "its_standard_error_over_the_cells": 0.02, "by_cell_at_300_k_w_per_m_k": {"1": 1.13, "2": 1.0, "3": 1.1, "4": 1.12, "5": 1.15, "6": 1.15}, "thermal_diffusivity_at_300_k_mm2_per_s": 0.425, "by_temperature_w_per_m_k": {"100 K": 0.498, "150 K": 0.73, "200 K": 0.901, "250 K": 1.02, "300 K": 1.11, "400 K": 1.22, "500 K": 1.28, "600 K": 1.31}, "notes_on_the_results": {"cautions": ["In cell 5, some interpolated modes away from Γ are imaginary, and are left out."]}}, "minimum_thermal_conductivity": {"method": "Cahill and Pohl's formula, for comparison, with the speeds of sound from Voigt's averages of VASP's r²SCAN+rVV10 elastic constants. For those a learned potential proposed how the ions follow a strain.", "known_error": "For about 75 oxides and nitrides, the value at 300 K was a median 1.0 times the measured one, and 0.7 to 1.6 for eight in ten. Such cells' Young's moduli average about a fifth under the measured ones, so the speeds are probably a tenth low.", "longitudinal_and_transverse_speeds_km_per_s": [6.31, 3.29], "at_300_k_w_per_m_k": 1.2, "at_high_temperature_w_per_m_k": 1.4}, "thermodynamics": {"method": "Our harmonic sums over the same r²SCAN+rVV10 modes of our DFT code, at constant volume.", "known_error": "They weren't checked against measurements. They leave out anharmonicity, expansion, the glass transition and the configurational entropy.", "heat_capacity_j_per_g_k": {"100 K": 0.196, "150 K": 0.319, "200 K": 0.417, "250 K": 0.49, "300 K": 0.543, "400 K": 0.611, "500 K": 0.649, "600 K": 0.673}, "vibrational_entropy_at_300_k_j_per_k_and_mole_of_atoms": 17.6, "zero_point_energy_mev_per_atom": 72.0}, "vibrations": {"method": "Our sums over the same harmonic r²SCAN+rVV10 modes and Allen–Feldman diffusivities of our DFT code, with the cells pooled. A participation ratio is 1 where all atoms share a mode's energy equally.", "known_error": "They weren't checked against measurements. In four cells of various glasses, VASP's wavenumbers agreed within about 5 cm⁻¹ (root mean square). So small a cell describes the lowest band poorly, and overstates a localised mode's participation ratio.", "columns": ["per cent of the modes", "their mean diffusivity in mm²/s", "per cent of the conductivity at 300 K", "their mean participation ratio at Γ", "per cent of the infrared intensity at Γ, by the Born charges of every cell"], "by_wavenumber_per_cm": {"0 to 50": [0.9, 1.458, 4.0, 0.19, 0.2], "50 to 100": [4.2, 0.719, 9.5, 0.29, 0.9], "100 to 150": [7.6, 0.548, 12.9, 0.33, 1.7], "150 to 200": [8.7, 0.485, 12.7, 0.39, 3.3], "200 to 250": [8.8, 0.436, 11.1, 0.45, 6.5], "250 to 300": [8.8, 0.404, 9.8, 0.46, 9.7], "300 to 350": [8.7, 0.382, 8.6, 0.48, 13.2], "350 to 400": [8.2, 0.362, 7.3, 0.46, 12.8], "400 to 450": [7.6, 0.35, 6.0, 0.44, 11.5], "450 to 500": [7.4, 0.322, 5.0, 0.42, 11.1], "500 to 550": [6.7, 0.302, 3.9, 0.37, 8.2], "550 to 600": [5.6, 0.291, 2.9, 0.35, 6.4], "600 to 650": [4.3, 0.301, 2.0, 0.31, 5.1], "650 to 700": [2.9, 0.298, 1.2, 0.31, 2.8], "700 to 750": [3.2, 0.324, 1.3, 0.3, 2.1], "750 to 800": [3.1, 0.297, 1.0, 0.27, 1.9], "800 to 850": [2.1, 0.24, 0.5, 0.15, 1.4], "850 to 900": [1.0, 0.2, 0.2, 0.09, 0.9], "900 to 950": [0.2, 0.146, 0.0, 0.03, 0.3]}}, "dielectric_response": {"method": "Perturbation theory in r²SCAN+rVV10 by our DFT code, on a shifted 2×2×2 mesh, with the ions' part from the harmonic modes at Γ. One soft mode can dominate that part in a cell, so these are medians over every cell.", "known_error": "These weren't themselves checked against measurements. In 356 oxide cells both constants were a median 2% above those of a method in VASP, whose static constant erred by about 25% against measured oxides. That one was 1.6 to 1.8 times too high for five of nine films with much La or Zr, and only 0.4 to 0.6 of the four highest measured constants, those of Nb₂O₅, SrTa₂O₆, LaLuO₃ and a bismuth borate.", "electronic_dielectric_constant": 5.19, "static_dielectric_constant": 27.2, "mean_born_charges_e": {"O": -2.61, "Ti": 5.02, "Zr": 5.42}}, "run_times": ["r²SCAN+rVV10 relaxation, perturbation theory with a field and Allen–Feldman sums in our DFT code, 6 runs (99 to 102 atoms): 477 to 694 s each on 16 vCPUs (AMD EPYC)."]}